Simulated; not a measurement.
{"material": "amorphous SiO₂/largely crystalline HfO₂ with an oxide layer of 50% Po and 50% Th", "family": "dipole layers between amorphous silica and largely crystalline hafnia", "design": {"dopant": "Th", "codopant": "Po", "share": 50}, "added_cations_1e14_per_cm2": {"Po": 3.63, "Th": 3.63}, "method": "Learned potentials made this structure. NEP89 quenched the two films, and PET-MAD relaxed them, and then, with every mass set to 25 u, melted the middle of the stack at 5000 K, held it at 3200 K for 4.5 ps, cooled it to 1400 K in 9 ps and then to 100 K, and relaxed it. r²SCAN at 500 eV (PAW, Γ point, dipole correction) then relaxed it for up to 12 steps, towards 0.12 eV/Å. Atoms tagged 0 stayed where the potentials put them, and those tagged 2 moved as one body. The undoped stacks' and crystalline oxides' values were calculated beforehand in the DFT code, with the same PAW files. A threshold shift is the vacuum step of a blank, which is the same stack with a layer of HfO₂, less this stack's.", "check_against_measurements": "This method missed its check: for six elements, differences between mean shifts were 0.32 V off, where 0.25 was allowed and predicting no change gives 0.44. That supports a large change's direction, and not its size. The other quantities are unchecked. No measured shift was compared for Po. No measured shift was compared for Th.", "limits": "There is no silicon channel, gate metal or fixed charge, and the layer was put at the interface by hand. The potentials have no explicit long-range electrostatics. PET-MAD's energies favour large dipoles more than r²SCAN's do, so it probably exaggerates differences between layers. The slab's free faces can set its gap. The melt's height is fixed by an assumed volume for each oxide, which the added thickness mostly repeats.", "note": "This is one small glass. Its step scatters from glass to glass by 0.6 to 1.2 V, depending on the layer, so only the mean of many is a prediction. A state's shares are as the DFT code divides it among the atoms, and another division would give other shares.", "zero_of_the_shifts": "The blank only adds HfO₂ to HfO₂, which should shift nothing, yet its vacuum step lies 0.26 ± 0.05 V from that of the stack with no layer, for an unknown cause. So the zero of these shifts is unsure by about that much, and those from the blank were mostly more negative than the measured ones.", "threshold_shift_of_all_cells_V": {"mean": -0.834, "standard_error": 0.07, "cells": 127, "mean_from_the_stack_with_no_layer": -0.569}, "r2SCAN": {"vacuum_step_hafnia_less_silica_eV": 1.214, "slab_gap_eV": 1.204, "highest_filled_state_shares": {"O": 0.96, "Si": 0.0, "Hf": 0.04, "Th": 0.0, "Po": 0.0}, "lowest_empty_state_shares": {"O": 0.47, "Si": 0.03, "Hf": 0.01, "Th": 0.06, "Po": 0.43}, "threshold_shift_V": -2.641, "largest_force_left_eV_per_angstrom": 0.206, "dopants": {"Po": {"effective_coordination_number": 3.61, "oxygen_bond_angstrom": 2.083, "share_of_its_oxygens_on_Si": 0.4, "share_of_its_oxygens_on_Hf": 0.53}, "Th": {"effective_coordination_number": 5.95, "oxygen_bond_angstrom": 2.354, "share_of_its_oxygens_on_Si": 0.24, "share_of_its_oxygens_on_Hf": 0.71}}, "Si_O_Si_bridges": 40, "oxygens_on_one_Si": 16, "O_O_bonds": 0}, "structure_from_the_learned_potentials": {"cell_angstrom": [10.5, 10.5, 30.0], "elements": "O Si Si Si O O O Si O O O Si Si O Si O Si Si Si O Si O O Si O O O Si Si O O O O O Si O O Si O O Si O O O O Si O O Si O O O O Si O Si O O O Si Si O O Si O O O O O O O O O O O O O O O Hf O O O Hf O O O Hf O O Hf O Hf O O O O Hf O O O Hf O O Hf O O Hf Hf Hf O O O Hf O Hf O O O O O Hf Hf Hf Hf O O O Hf Hf O O Hf O O O Hf Hf Hf O Hf O O O Th O O O O Th O O Po O O O Po O Po O O O O Th Th Po O O", "tags": "001111000001101110010001101001100011101001111100110101001111100011011110122121111112121212212111211222211221211221212212121221111222122211212221111111111111111111111111", "positions_angstrom": [[3.377, 3.662, 6.0], [4.443, 4.417, 6.983], [7.243, 6.702, 9.088], [2.078, 7.972, 18.254], [8.43, 8.8, 14.361], [9.831, 6.039, 11.193], [4.053, 10.207, 8.448], [3.452, 9.07, 7.445], [10.32, 10.194, 5.813], [0.429, 7.787, 7.096], [9.6, 4.135, 7.311], [2.796, 5.94, 13.187], [5.293, 0.168, 9.33], [0.727, 4.237, 5.356], [8.947, 10.306, 14.375], [7.888, 0.872, 13.682], [0.604, 7.044, 11.315], [1.226, 7.245, 8.445], [0.24, 4.218, 8.43], [3.35, 2.474, 18.673], [5.361, 7.169, 6.928], [0.87, 9.965, 8.268], [9.397, 2.346, 5.322], [1.114, 9.592, 12.823], [0.758, 1.451, 10.018], [4.699, 8.564, 6.541], [4.037, 2.136, 14.111], [9.644, 3.925, 5.724], [10.428, 0.563, 8.943], [1.545, 3.172, 14.828], [9.192, 10.393, 9.716], [4.219, 6.012, 6.861], [7.773, 5.666, 7.955], [6.551, 6.678, 5.936], [1.975, 1.38, 11.071], [5.47, 1.766, 9.125], [10.184, 3.819, 9.872], [0.819, 9.331, 6.768], [7.497, 9.423, 11.474], [2.749, 7.837, 8.283], [1.814, 3.294, 6.202], [8.039, 3.913, 11.283], [1.345, 6.54, 18.509], [6.462, 4.673, 15.611], [4.352, 9.797, 15.781], [2.718, 2.954, 13.665], [6.019, 4.172, 6.591], [0.948, 5.666, 8.541], [7.921, 9.432, 9.892], [6.723, 10.015, 8.97], [9.992, 1.498, 7.69], [8.663, 6.121, 13.827], [1.41, 1.772, 5.792], [4.494, 2.932, 9.682], [2.364, 9.515, 6.317], [7.235, 5.285, 6.446], [3.179, 4.37, 13.084], [3.244, 2.145, 10.384], [0.771, 7.783, 9.899], [9.581, 4.444, 11.237], [6.586, 4.659, 11.321], [4.112, 3.984, 8.508], [5.928, 7.349, 8.456], [10.37, 1.303, 6.108], [6.776, 6.005, 10.469], [1.835, 2.153, 12.516], [1.483, 3.366, 7.8], [8.266, 7.913, 9.436], [1.943, 6.277, 11.828], [1.693, 0.54, 16.266], [5.375, 3.712, 10.805], [8.346, 4.826, 5.329], [7.04, 5.206, 18.057], [3.43, 5.341, 22.86], [10.428, 0.09, 22.857], [4.052, 10.414, 18.34], [6.928, 7.868, 22.67], [9.102, 6.663, 18.779], [6.493, 7.723, 18.789], [5.079, 8.653, 17.587], [3.648, 5.098, 18.898], [1.714, 1.358, 20.929], [2.678, 8.016, 16.76], [10.43, 3.867, 24.246], [5.276, 6.497, 20.987], [8.678, 2.573, 24.617], [8.595, 6.408, 21.112], [1.679, 1.204, 23.14], [0.822, 4.107, 19.547], [5.178, 7.826, 24.626], [3.43, 3.866, 24.243], [8.896, 3.913, 20.303], [5.181, 1.203, 23.14], [0.249, 1.629, 18.562], [1.319, 9.294, 18.749], [8.74, 1.382, 20.948], [3.428, 2.614, 22.657], [7.657, 1.063, 17.349], [3.529, 7.933, 19.122], [1.683, 5.013, 24.677], [3.429, 0.088, 22.854], [8.679, 6.459, 23.157], [1.678, 2.573, 24.611], [5.514, 8.823, 13.501], [0.228, 10.439, 17.535], [8.679, 10.27, 24.674], [10.43, 5.343, 22.864], [8.321, 8.27, 17.812], [10.428, 9.123, 24.253], [8.37, 4.693, 16.61], [5.164, 7.39, 16.005], [5.179, 2.572, 24.612], [10.422, 2.618, 22.659], [7.014, 6.042, 19.952], [5.18, 5.012, 24.676], [10.425, 2.387, 20.369], [10.42, 7.87, 22.671], [8.676, 7.827, 24.632], [8.155, 6.915, 16.195], [6.928, 2.616, 22.657], [10.317, 5.274, 16.262], [8.678, 1.206, 23.143], [7.119, 2.57, 20.599], [5.181, 6.455, 23.154], [6.93, 3.865, 24.245], [1.543, 6.358, 21.055], [8.547, 3.534, 14.738], [0.312, 8.245, 12.367], [3.506, 1.118, 20.049], [3.429, 9.121, 24.249], [6.931, 5.341, 22.862], [1.68, 10.268, 24.671], [10.265, 5.754, 20.17], [5.178, 10.268, 24.672], [1.676, 7.827, 24.624], [8.681, 5.014, 24.678], [3.456, 8.064, 14.894], [3.424, 6.362, 20.362], [6.929, 9.121, 24.252], [6.768, 9.612, 17.059], [1.679, 6.456, 23.154], [6.93, 0.088, 22.857], [3.427, 7.866, 22.669], [8.837, 10.18, 18.39], [6.636, 6.85, 14.273], [10.379, 10.452, 13.507], [2.239, 9.26, 13.893], [6.136, 1.901, 16.15], [9.267, 0.541, 15.818], [6.313, 2.976, 14.26], [10.095, 8.555, 16.769], [4.858, 10.251, 10.84], [10.174, 2.553, 14.016], [6.27, 4.895, 12.882], [1.872, 10.329, 11.574], [10.375, 3.934, 12.542], [3.617, 1.014, 16.521], [5.208, 1.422, 20.98], [6.043, 10.419, 12.522], [6.536, 1.821, 18.798], [4.184, 6.762, 13.402], [3.595, 4.02, 16.44], [8.522, 2.896, 17.334], [5.313, 3.765, 17.888], [1.805, 4.402, 17.515], [10.014, 7.117, 15.055], [6.086, 4.2, 20.11], [2.034, 6.465, 14.528]]}, "structure_after_r2SCAN": {"cell_angstrom": [10.5, 10.5, 30.0], "elements": "O Si Si Si O O O Si O O O Si Si O Si O Si Si Si O Si O O Si O O O Si Si O O O O O Si O O Si O O Si O O O O Si O O Si O O O O Si O Si O O O Si Si O O Si O O O O O O O O O O O O O O O Hf O O O Hf O O O Hf O O Hf O Hf O O O O Hf O O O Hf O O Hf O O Hf Hf Hf O O O Hf O Hf O O O O O Hf Hf Hf Hf O O O Hf Hf O O Hf O O O Hf Hf Hf O Hf O O O Th O O O O Th O O Po O O O Po O Po O O O O Th Th Po O O", "tags": "001111000001101110010001101001100011101001111100110101001111100011011110122121111112121212212111211222211221211221212212121221111222122211212221111111111111111111111111", "positions_angstrom": [[3.377, 3.662, 6.0], [4.443, 4.417, 6.983], [7.25, 6.712, 9.082], [2.118, 7.959, 18.224], [8.338, 8.904, 14.372], [9.857, 6.018, 11.247], [4.053, 10.207, 8.448], [3.452, 9.07, 7.445], [10.32, 10.194, 5.813], [0.429, 7.787, 7.096], [9.6, 4.135, 7.311], [2.798, 5.969, 13.168], [5.278, 0.179, 9.356], [0.727, 4.237, 5.356], [8.927, 10.37, 14.353], [7.883, 0.956, 13.633], [0.625, 7.041, 11.325], [1.226, 7.245, 8.445], [0.24, 4.218, 8.43], [3.53, 2.496, 18.752], [5.361, 7.169, 6.928], [0.87, 9.965, 8.268], [9.397, 2.346, 5.322], [1.12, 9.606, 12.835], [0.763, 1.447, 10.026], [4.699, 8.564, 6.541], [4.059, 2.183, 14.172], [9.644, 3.925, 5.724], [10.428, 0.563, 8.943], [1.525, 3.246, 14.832], [9.187, 10.4, 9.706], [4.219, 6.012, 6.861], [7.773, 5.666, 7.955], [6.551, 6.678, 5.936], [1.984, 1.389, 11.094], [5.454, 1.776, 9.125], [10.151, 3.825, 9.85], [0.819, 9.331, 6.768], [7.509, 9.417, 11.478], [2.749, 7.837, 8.283], [1.814, 3.294, 6.202], [8.033, 3.931, 11.299], [1.337, 6.579, 18.57], [6.541, 4.803, 15.638], [4.318, 9.809, 15.896], [2.727, 2.981, 13.715], [6.019, 4.172, 6.591], [0.948, 5.666, 8.541], [7.92, 9.436, 9.898], [6.709, 10.022, 8.999], [9.992, 1.498, 7.69], [8.84, 6.151, 14.054], [1.41, 1.772, 5.792], [4.501, 2.948, 9.703], [2.364, 9.515, 6.317], [7.235, 5.285, 6.446], [3.184, 4.393, 13.101], [3.232, 2.178, 10.385], [0.749, 7.774, 9.893], [9.59, 4.42, 11.249], [6.594, 4.701, 11.348], [4.112, 3.984, 8.508], [5.928, 7.349, 8.456], [10.37, 1.303, 6.108], [6.787, 6.022, 10.458], [1.9, 2.126, 12.559], [1.483, 3.366, 7.8], [8.272, 7.926, 9.41], [1.993, 6.279, 11.764], [1.827, 0.771, 16.342], [5.395, 3.727, 10.826], [8.346, 4.826, 5.329], [7.308, 5.231, 18.113], [3.656, 5.54, 22.92], [10.654, 0.289, 22.917], [4.227, 10.491, 18.464], [7.154, 8.067, 22.73], [9.229, 6.962, 18.923], [6.625, 7.785, 18.771], [5.241, 8.757, 17.648], [3.699, 5.138, 19.014], [1.895, 1.511, 21.001], [2.472, 7.928, 16.65], [10.656, 4.066, 24.306], [5.514, 6.714, 21.007], [8.904, 2.772, 24.677], [8.814, 6.542, 21.188], [1.905, 1.403, 23.2], [0.975, 4.282, 19.819], [5.404, 8.025, 24.686], [3.656, 4.065, 24.303], [8.976, 4.035, 20.325], [5.407, 1.402, 23.2], [0.555, 1.879, 18.607], [1.469, 9.363, 18.711], [8.924, 1.525, 21.003], [3.654, 2.814, 22.716], [7.787, 1.231, 17.366], [3.629, 7.904, 18.974], [1.909, 5.212, 24.737], [3.655, 0.287, 22.914], [8.905, 6.658, 23.217], [1.904, 2.772, 24.671], [5.535, 8.854, 13.511], [0.392, 10.609, 17.613], [8.905, 10.469, 24.734], [10.656, 5.542, 22.924], [8.458, 8.443, 17.872], [10.654, 9.322, 24.312], [8.477, 4.778, 16.555], [5.212, 7.469, 16.054], [5.405, 2.771, 24.672], [10.648, 2.817, 22.719], [7.268, 6.156, 20.003], [5.406, 5.211, 24.736], [10.592, 2.537, 20.507], [10.646, 8.069, 22.731], [8.902, 8.026, 24.692], [8.269, 7.044, 16.318], [7.154, 2.815, 22.717], [10.45, 5.372, 16.373], [8.904, 1.405, 23.202], [7.325, 2.771, 20.669], [5.407, 6.654, 23.214], [7.156, 4.064, 24.305], [1.794, 6.638, 21.103], [8.602, 3.576, 14.686], [0.352, 8.235, 12.384], [3.7, 1.185, 20.196], [3.655, 9.32, 24.309], [7.157, 5.54, 22.922], [1.906, 10.467, 24.731], [10.525, 6.035, 20.28], [5.404, 10.467, 24.732], [1.902, 8.026, 24.684], [8.907, 5.213, 24.738], [3.471, 8.112, 14.944], [3.666, 6.485, 20.44], [7.155, 9.32, 24.312], [6.876, 9.784, 17.12], [1.905, 6.655, 23.214], [7.156, 0.287, 22.917], [3.653, 8.065, 22.729], [9.001, 10.417, 18.404], [6.798, 6.992, 14.4], [10.349, 10.475, 13.445], [2.224, 9.315, 13.94], [6.213, 2.008, 16.18], [9.324, 0.665, 15.743], [6.315, 3.097, 14.313], [10.179, 8.761, 16.769], [4.864, 10.3, 10.872], [10.203, 2.544, 14.07], [6.313, 5.012, 12.898], [1.874, 10.329, 11.572], [10.389, 3.787, 12.477], [3.771, 1.1, 16.659], [5.414, 1.578, 21.02], [6.093, 10.424, 12.539], [6.758, 2.092, 18.804], [4.157, 6.804, 13.453], [3.634, 3.958, 16.561], [8.81, 2.974, 17.223], [5.413, 3.947, 18.026], [1.859, 4.22, 17.755], [10.238, 7.137, 15.244], [6.199, 4.377, 20.18], [1.939, 6.486, 14.442]]}, "run_times": ["melt and quench of 2 cells with the learned potential PET-MAD, 64 runs (168 atoms): 4,283 to 6,099 s each on 4 vCPUs (AMD EPYC).", "r²SCAN relaxation, 128 runs (168 atoms): 510 to 3,477 s each on 16 vCPUs (AMD EPYC, Intel Xeon).", "HSE06 single point, 4 runs (168 atoms): 760 to 1,526 s each on 16 vCPUs (AMD EPYC, Intel Xeon)."]}